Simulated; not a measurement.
{"formula": "Ni2AuZn4", "space_group": "I4/mmm", "property": "orbital make-up of the electronic states", "method": {"name": "r²SCAN, with Löwdin's projections of the states", "program": "our DFT code", "known_error": "In our tests on 61 crystals, our DFT code and VASP agreed within 0.05 eV on a centre and 1 point on a share nine times in ten, but another choice of orbitals often changes a share by 10 to 60% of itself, and typically moves a centre by 0.1 eV, or by 0.3 for an early metal's d and 0.7 for a metal's p."}, "notes": ["Our DFT code projects the states on free atoms' orbitals, made orthogonal by Löwdin's method, and our own script averages over energy, so counts and shares are approximate.", "A shell's centre is the mean energy of the middle 80% of its filled states, over all its element's atoms, and its marks are the means around their 10% and 90% points. Its count includes its share of the bonds, so a formally empty shell has one too.", "In our tests against measurement (in arXiv:1505.05245 and arXiv:2007.11150), r²SCAN put the d states of Zn and Cd 1.6 to 3.2 eV too high.", "Energies are from the Fermi level, and states are counted down to −12 eV, or −17 for Zn 3d. A shell may have gaps between its marks, so its centre is a mean and needn't be a level. Weight in a distant band can pull a mark far out, and the centre too.", "Densities of states are of both spins, and are converged to about 5%, except beside narrow peaks and in dips. Those at the Fermi level are averaged over about 0.1 eV, so beside a steep edge they take in its tail.", "These states are calculated without spin–orbit coupling, which would split Au 5d."], "caution": "Some of these results are doubtful; see the notes after them.", "values": {"filled_shells": {"Ni 3d": {"electrons_per_atom": 9.1, "centre_eV": -1.7, "lower_mark_eV": -2.9, "upper_mark_eV": -0.9}, "Au 5d": {"electrons_per_atom": 9.8, "centre_eV": -5.84, "lower_mark_eV": -8.1, "upper_mark_eV": -4.1}, "Zn 3d": {"electrons_per_atom": 10.0, "centre_eV": -7.56, "lower_mark_eV": -8.1, "upper_mark_eV": -6.7}}, "states_at_the_fermi_level_per_eV_per_atom": 0.37, "mean_states_per_eV_per_atom_in_ranges_from_the_fermi_level": {"−1.5 to 0 eV": 0.83, "−0.3 to 0 eV": 0.35, "0 to 0.3 eV": 0.33, "0 to 1.5 eV": 0.33}, "shares_at_the_fermi_level_percent": {"Ni 3d": 38, "Au 5d": 3, "Zn 3d": 1, "the rest": 58}, "states_at_the_fermi_level_per_eV_per_atom_of_its_element": {"Ni 3d": 0.49, "Au 5d": 0.069, "Zn 3d": 0.009}}, "structure": {"cell": {"a": 6.046, "c": 5.474}, "sites": [["Ni", "4c", 0, 0.5, 0], ["Au", "2a", 0, 0, 0], ["Zn", "8f", 0.25, 0.25, 0.25]], "relaxed_in": "r²SCAN", "starting_structure": "a calculated one from the Alexandria database"}, "ground_state": {"method": "r²SCAN", "program": "our DFT code", "energy_above_hull_meV_per_atom": 107, "magnetic_order": "none"}, "notes_on_the_results": {"notes": ["Within 1.5 eV of the Fermi level the density of states, per eV and atom and averaged over about 0.1 eV, is highest (2.21) at the lower end of that range. Within 1.5 eV of the Fermi level it is lowest (0.28) at +0.30 eV.", "The rest of the states lies in shells that aren't named, such as most elements' outer s, or in no orbital, as between the atoms. At the Fermi level it is so large that the named shells are a poor description. Most metals' empty p shells aren't projected on, so their neighbours' counts and shares take in part of that weight."]}, "run_times": {"this_property": ["Our DFT code, r²SCAN single point with density of states (7 atoms, 9×9×9 k-mesh, 16×16×16 k-mesh for the density of states): 18 s on 16 vCPUs (Intel Xeon)."]}}